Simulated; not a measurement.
{"series": "Mo adatoms on monolayer MoS₂, under strain", "what_changes": "the biaxial strain", "about": "These values are gathered from the members' own records, and the series may have further members that aren't given here. A pair of members is compared in the methods that have both. The methods disagree on it if two put it in opposite orders, each by more than any stated margin, and it's otherwise too close to tell if one is within that margin. Signs are counted likewise. A percentage is null where the mean size is within the margin. Agreement between methods doesn't show that they're right.", "quantities": [{"quantity": "barrier for hopping, in the easiest direction, in eV", "methods_and_checks": ["Plane-wave PAW in the DFT code. Sites and paths were searched on a learned potential that was corrected to each member's first method, and were converged in every semilocal one, while any hybrid's values are single points. A barrier for hopping is the highest saddle on the lowest route that was found from the adatom's lowest site to a copy of it, less that site's energy. On flat faces, mostly of metals, r²SCAN+rVV10's barriers have a median error of 26% against 87 measurements, which misses our mark of 20%. Only 9 of them weren't on metals."], "members": [{"member": "no strain", "note": "Its own record lists a doubt.", "r²SCAN+rVV10": 0.182, "HSE06": 0.126}, {"member": "1.5% of biaxial tension", "note": "Its own record lists a doubt, and the adatom is only metastable on the surface. A rearranged structure has an adsorption energy of -2.40 eV in r²SCAN+rVV10.", "r²SCAN+rVV10": 0.326, "HSE06": 0.274}, {"member": "3% of biaxial tension", "note": "Its own record lists a doubt.", "r²SCAN+rVV10": 1.615, "rev-vdW-DF2": 2.013, "PBEsol": 1.988, "HSE06": 1.436}]}, {"quantity": "adsorption energy, in eV", "methods_and_checks": ["Plane-wave PAW in the DFT code. Sites and paths were searched on a learned potential that was corrected to each member's first method, and were converged in every semilocal one, while any hybrid's values are single points. An adsorption energy is from the clean slab and the free atom, and is negative where the atom binds. Against 26 measured adsorption energies of metal atoms, nearly all on metals, r²SCAN+rVV10's median error is 26% (0.53 eV; always guessing the measured median gives 15%), and it binds too strongly in 21. That misses our mark of 10%."], "members": [{"member": "no strain", "note": "Its own record lists a doubt.", "r²SCAN+rVV10": -1.141, "HSE06+D3(BJ)": -1.384}, {"member": "1.5% of biaxial tension", "note": "Its own record lists a doubt, and the adatom is only metastable on the surface. A rearranged structure has an adsorption energy of -2.40 eV in r²SCAN+rVV10.", "r²SCAN+rVV10": -1.327, "HSE06+D3(BJ)": -1.656}, {"member": "3% of biaxial tension", "note": "Its own record lists a doubt.", "r²SCAN+rVV10": -2.693, "rev-vdW-DF2": -3.405, "PBEsol": -3.546, "HSE06+D3(BJ)": -3.267}]}]}